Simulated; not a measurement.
{"formula": "Y3Al4Si6", "space_group": "P-3m1", "property": "optical response and colour of a metal", "method": {"name": "r²SCAN", "program": "dft", "known_error": "In our tests on 21 metals, its reflectance near 633 nm missed the measured one by 4 percentage points in the median, but by 19 to 28 in copper, TiN and AuAl₂, and in an earlier test by 38 in VN."}, "notes": ["The spectrum is that of independent particles, without local fields or spin–orbit coupling. The free electrons' damping isn't calculated, but taken as 0.1 eV. The transitions between bands are smeared by 0.1 eV, and their lifetimes, which would smooth peaks and dips, are left out.", "A reflectance is a flat surface's at normal incidence, and the colour is that of its mirror reflection in daylight. They and ε are means over polarisations. The film is free-standing and has that mean ε, and the sunlight is AM1.5G. The sphere is far smaller than the wavelength, and a value for a range is a mean over photon energy. The dip is the lowest clear local minimum from 390 to 750 nm, and its place is only rough.", "The lowest plasmon is taken as the first energy at which ε₁ rises through zero with an ε₂ under 2, or under 5 if that zero is sharp. The strongest peak of energy loss can lie far higher. Over 8 eV ε₁ often grazes zero, so the plasmon can be many eV wide, and another zero could have counted. Its energy hasn't been tested against measurement."], "structure": {"cell": {"a": 4.137, "c": 17.345}, "sites": [["Y", "1a", 0, 0, 0], ["Y", "2c", 0, 0, 0.391], ["Al", "2d", "1/3", "2/3", 0.1393], ["Al", "2d", "1/3", "2/3", 0.7533], ["Si", "2d", "1/3", "2/3", 0.285], ["Si", "2d", "1/3", "2/3", 0.5039], ["Si", "2d", "1/3", "2/3", 0.8998]], "relaxed_in": "r²SCAN", "starting_structure": "a guess, made by putting other elements into another crystal's structure, and relaxing or resizing it with learned potentials"}, "values": {"unscreened_plasma_energy_of_free_electrons_eV": 3.89, "least_unscreened_plasma_energy_over_polarisations_eV": 1.43, "polarisation_of_plasmon_and_onset": "across c", "lowest_plasmon_eV": 15.62, "interband_onset_eV": null, "reflectance_percent": {"450 nm": 48, "550 nm": 47, "633 nm": 48, "650 nm": 48}, "permittivity_at_633_nm": {"ε1": 6.7, "ε2": 20}, "dip_in_reflectance": {"wavelength_nm": 580, "reflectance_percent": 47}, "interband_ε2": {"0.5 eV": 45, "0.75 eV": 28, "1 eV": 19, "1.25 eV": 16, "1.5 eV": 16, "2 eV": 20, "3 eV": 17, "5 eV": 11}, "colour_CIELAB": {"L*": 74, "a*": 0, "b*": -1, "C*": 1}, "sunlight_absorbed_by_an_opaque_piece_percent": 46, "daylight_through_a_10_nm_film_percent": 24, "width_of_hyperbolic_range_eV": 0.34, "absorption_of_a_small_sphere_in_water_um2_per_um3": {"400 to 700 nm": 12, "700 to 1350 nm": 6.5}, "mean_interband_ε2_from_800_to_2500_nm": 22}, "ground_state": {"method": "r²SCAN", "program": "dft", "energy_above_hull_meV_per_atom": 8, "magnetic_order": "none"}, "notes_on_the_results": {"notes": ["The free electrons' plasma energy is 3.89 eV (4.7 across c and 1.4 along c). The plasmon is given for light polarised across c, where the crystal conducts best. That polarisation's ε₁ first rises through zero at 1.65 eV, but with an ε₂ of 15 that is too damped to count as a plasmon. The lowest zero that is sharp, or has little loss, is the plasmon at 15.62 eV.", "Up to 8 eV, the mean ε₂ of the transitions between bands has a local peak of 20 at 2.0 eV. For light polarised across c, the ε₂ of the transitions between bands is already over 1 at 0.3 eV, the lowest energy that is looked at, so no onset is given. A clear window, in which it stays under 1 just above the plasmon, is looked for only where the plasmon lies under 5 eV.", "At 633 nm, by axis, ε is 3.7 + 13i across c and 13 + 34i along c. Depending on the polarisation, it reflects 43% across c and 58% along c, a contrast of 15 points.", "The absorption of a small sphere of it in water has no strong, clear peak between 0.5 and 5 eV, but rises to 43 μm² per μm³ by 5 eV. The sphere's plasmon needs ε₁ near −3.5 and a small ε₂.", "From 0.39 eV to 0.73 eV the crystal is hyperbolic: ε₁ is negative for one polarisation and positive for another, and in both larger in size than ε₂. The loss matters least at 0.56 eV, where ε is −85 + 52i across c and 31 + 21i along c. Its lower end is set by the negative ε₁, and just beyond it ε is −155 + 159i across c. Its upper end is set by the positive ε₁, and just beyond it ε is 27 + 28i along c."]}, "run_times": {"this_property": ["r²SCAN single point with independent-particle optics (13 atoms, 324 k-points, 125 bands, k·p interpolation between the k-points): 77 s on 4 vCPUs (AMD EPYC)."]}}